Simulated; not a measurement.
{"formula": "Ba2Pd5Ge4", "space_group": "Fmmm", "property": "plasma frequency and Fermi velocity", "method": {"name": "r²SCAN", "program": "The DFT code and BoltzTraP2 26.3.1", "known_error": "In our tests on 28 metals, its plasma frequencies missed the measured ones by 13% in the median and were mostly too high, most of all in the magnets Fe and FeSn, at 1.7 and 2.6 times the measured."}, "notes": ["BoltzTraP2 interpolated the bands from 440 irreducible k-points. The sums over the Fermi surface are at 300 K, without spin–orbit coupling. The plasma frequency is Drude's, unscreened. All electrons are taken to have one mean free path λ, which isn't calculated. Correlations that make electrons heavier are left out."], "structure": {"cell": {"a": 6.113, "b": 11.022, "c": 13.973}, "sites": [["Ba", "8i", 0, 0, 0.3599], ["Pd", "4a", 0, 0, 0], ["Pd", "8e", 0.25, 0.25, 0], ["Pd", "8f", 0.25, 0.25, 0.25], ["Ge", "16m", 0, 0.1615, 0.1265]], "relaxed_in": "r²SCAN", "starting_structure": "a calculated one from the Alexandria database"}, "values": {"plasma_frequency_eV": 3.81, "rms_fermi_velocity_1e5_m_per_s": 4.93, "resistivity_times_mean_free_path_1e-16_ohm_m2": 17.4, "lowest_plasma_frequency_eV": 3.29, "highest_plasma_frequency_eV": 4.15, "resistivity_times_mean_free_path_along_best_axis_1e-16_ohm_m2": 15.3, "resistivity_times_mean_free_path_along_worst_axis_1e-16_ohm_m2": 22.8}, "ground_state": {"method": "r²SCAN", "program": "dft", "energy_above_hull_meV_per_atom": 54, "magnetic_order": "none"}, "notes_on_the_results": {"notes": ["The plasma frequency is 4.15 eV along c, 3.93 along a and 3.29 along b, with a root mean square of 3.81. On their own k-mesh, these sums have 0.49 states per eV and atom at the Fermi level.", "The resistivity times λ is 15.3 × 10⁻¹⁶ Ω m² along a, 15.9 along c and 22.8 along b, with a harmonic mean of 17.4.", "The remaining notes are on the crystal's structure and ground state.", "The crystal lies 54 meV per atom above another structure of this formula, a measured one (COD 7029960) in space group Cmce."]}, "run_times": {"this_property": ["r²SCAN single point with band energies, 5 runs (11 atoms, 240 k-points): from 11 s (bands at 71 k-points) to 35 s (bands at 320 k-points) on 16 vCPUs (Intel Xeon), summing to 2.1 min.", "BoltzTraP2, band interpolation and Boltzmann transport, 3 runs (11 atoms): from 2 s (5 bands, 71 irreducible k-points) to 5 s (6 bands, 440 irreducible k-points) on 4 vCPUs (AMD EPYC), summing to 10 s.", "Together these used 34 vCPU-minutes."]}}